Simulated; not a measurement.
{"material": "amorphous Sr₀.₆Si₀.₄O₁.₀₂N₀.₂₅ on GaN", "family": "amorphous insulators on GaN and silicon carbide", "design": {"channel": "GaN", "host": "Sr", "guest": "Si", "share": 0.4, "nitrogen": 0.2}, "what": "one periodic stack of amorphous Sr₀.₆Si₀.₄O₁.₀₂N₀.₂₅ and GaN(0001), with two interfaces", "formula": "Ga120Sr30H18N134O58Si20", "method": "Quenched from the melt with the learned potential PET-MAD, and partly relaxed in r²SCAN with the channel's inner planes held. The barriers use this stack's line-up, HSE06 edges for the channel, and dielectric-dependent PBE0 edges for the vibrating glass. The channel is two mirrored halves, whose backs are capped with hydrogen and face each other across a gap.", "check_against_measurements": {"summary": "Barriers for holes were compared with 18 photoemission values from three groups, mostly of simple oxides on GaN. A change of insulator within one group's values was 0.63 eV off, against 1.03 eV for predicting no change, but among the metal oxides alone it was hardly better than predicting no change. Barriers for electrons failed the same check (1.6 eV off, no better than no change), and oxynitrides, the interface's own dipole and the other properties are unchecked.", "properties": {"barrier for holes": {"bar": "missed, with an error in a change of 0.63 eV, where 0.5 was allowed and predicting no change gives 1.03", "least_change_taken_as_resolved": "0.65 eV"}}, "failed": {"barrier for electrons": "an error in a change of 1.63 eV, against a bar of 0.50 and 1.60 for predicting no change"}}, "known_limit": "Against 12 measured cases on GaN and SiC, ten of this method's conduction edges were within about 0.8 eV, as often high as low. MgO's was about 3 eV too low, and that of an oxide of Al and Ti 1.5 eV too high. So a change in the barrier for electrons between insulators was no better than predicting none.", "caveats": ["By our own rule, a cell is partly crystallised if its cations' strongest Bragg peak is over half a perfect crystal's. Glassy ones have 0.15 to 0.4 of it, and some lie between.", "The hybrid's gaps of these glasses can miss those of real films by about 2 eV either way. Silica's is 9.9 eV against a measured 8.9 (Afanas'ev and Stesmans, 2000), and MgO's barriers on GaN are 2.3 eV for holes and 0.1 for electrons, against a measured 1.2 and 2.8 (Supardan and colleagues, 2019)."], "quench_ps": 13.8, "partly_crystallised": false, "strongest_bragg_peak_of_the_cations": 0.151, "barriers_ev": {"electrons": 1.44, "holes": 0.222}, "r2scan_gap_at_one_k_point_ev": 0.042, "largest_force_left_ev_angstrom": 0.199, "structure_from_learned_potential": {"lattice_angstrom": [[9.567, 5.524, 0.0], [-9.567, 5.524, 0.0], [0.0, 0.0, 48.954]], "sites_fractional": [["Ga", 0.0001, 0.5076, 0.5725], ["Ga", 0.1686, 0.8335, 0.5742], ["Ga", 0.0105, 0.0026, 0.5728], ["Ga", 0.1563, 0.3367, 0.5738], ["Ga", 0.3399, 0.6692, 0.5759], ["Ga", 0.3332, 0.1652, 0.5734], ["Ga", 0.4955, 0.502, 0.5743], ["Ga", 0.6724, 0.8458, 0.5773], ["Ga", 0.4995, 0.9984, 0.5709], ["Ga", 0.6656, 0.3365, 0.5711], ["Ga", 0.8341, 0.6737, 0.5748], ["Ga", 0.8336, 0.1694, 0.5592], ["N", 0.1742, 0.6697, 0.5613], ["N", 0.3329, 0.9999, 0.5597], ["N", 0.1708, 0.175, 0.5608], ["N", 0.3291, 0.5001, 0.5616], ["N", 0.5037, 0.834, 0.5612], ["N", 0.4971, 0.3364, 0.5607], ["N", 0.6641, 0.6726, 0.5628], ["N", 0.8412, 0.0037, 0.5602], ["N", 0.6643, 0.1683, 0.5586], ["N", 0.831, 0.5035, 0.5601], ["N", 0.0028, 0.8349, 0.5595], ["N", 0.9976, 0.3417, 0.558], ["Ga", 0.1692, 0.6684, 0.5206], ["Ga", 0.3317, 0.9993, 0.5197], ["Ga", 0.1675, 0.1679, 0.5203], ["Ga", 0.3334, 0.5008, 0.5207], ["Ga", 0.5004, 0.832, 0.5206], ["Ga", 0.4984, 0.3339, 0.5201], ["Ga", 0.6666, 0.6672, 0.5214], ["Ga", 0.834, 0.9948, 0.5189], ["Ga", 0.6623, 0.1669, 0.5178], ["Ga", 0.8335, 0.5013, 0.52], ["Ga", 0.0006, 0.8327, 0.52], ["Ga", 0.0046, 0.3389, 0.5179], ["N", 0.0, 0.5, 0.507], ["N", 0.1667, 0.8333, 0.507], ["N", 0.0, 0.0, 0.507], ["N", 0.1667, 0.3333, 0.507], ["N", 0.3333, 0.6667, 0.507], ["N", 0.3333, 0.1667, 0.507], ["N", 0.5, 0.5, 0.507], ["N", 0.6667, 0.8333, 0.507], ["N", 0.5, 0.0, 0.507], ["N", 0.6667, 0.3333, 0.507], ["N", 0.8333, 0.6667, 0.507], ["N", 0.8333, 0.1667, 0.507], ["Ga", 0.0, 0.5, 0.467], ["Ga", 0.1667, 0.8333, 0.467], ["Ga", 0.0, 0.0, 0.467], ["Ga", 0.1667, 0.3333, 0.467], ["Ga", 0.3333, 0.6667, 0.467], ["Ga", 0.3333, 0.1667, 0.467], ["Ga", 0.5, 0.5, 0.467], ["Ga", 0.6667, 0.8333, 0.467], ["Ga", 0.5, 0.0, 0.467], ["Ga", 0.6667, 0.3333, 0.467], ["Ga", 0.8333, 0.6667, 0.467], ["Ga", 0.8333, 0.1667, 0.467], ["N", 0.1667, 0.6667, 0.454], ["N", 0.3333, 1.0, 0.454], ["N", 0.1667, 0.1667, 0.454], ["N", 0.3333, 0.5, 0.454], ["N", 0.5, 0.8333, 0.454], ["N", 0.5, 0.3333, 0.454], ["N", 0.6667, 0.6667, 0.454], ["N", 0.8333, 1.0, 0.454], ["N", 0.6667, 0.1667, 0.454], ["N", 0.8333, 0.5, 0.454], ["N", 0.0, 0.8333, 0.454], ["N", 1.0, 0.3333, 0.454], ["Ga", 0.1667, 0.6667, 0.414], ["Ga", 0.3333, 1.0, 0.414], ["Ga", 0.1667, 0.1667, 0.414], ["Ga", 0.3333, 0.5, 0.414], ["Ga", 0.5, 0.8333, 0.414], ["Ga", 0.5, 0.3333, 0.414], ["Ga", 0.6667, 0.6667, 0.414], ["Ga", 0.8333, 1.0, 0.414], ["Ga", 0.6667, 0.1667, 0.414], ["Ga", 0.8333, 0.5, 0.414], ["Ga", 0.0, 0.8333, 0.414], ["Ga", 1.0, 0.3333, 0.414], ["N", 0.0, 0.5, 0.4009], ["N", 0.1667, 0.8333, 0.4009], ["N", 0.0, 0.0, 0.4009], ["N", 0.1667, 0.3333, 0.4009], ["N", 0.3333, 0.6667, 0.4009], ["N", 0.3333, 0.1667, 0.4009], ["N", 0.5, 0.5, 0.4009], ["N", 0.6667, 0.8333, 0.4009], ["N", 0.5, 0.0, 0.4009], ["N", 0.6667, 0.3333, 0.4009], ["N", 0.8333, 0.6667, 0.4009], ["N", 0.8333, 0.1667, 0.4009], ["Ga", 0.0, 0.5, 0.3609], ["Ga", 0.1667, 0.8333, 0.3609], ["Ga", 0.0, 0.0, 0.3609], ["Ga", 0.1667, 0.3333, 0.3609], ["Ga", 0.3333, 0.6667, 0.3609], ["Ga", 0.3333, 0.1667, 0.3609], ["Ga", 0.5, 0.5, 0.3609], ["Ga", 0.6667, 0.8333, 0.3609], ["Ga", 0.5, 0.0, 0.3609], ["Ga", 0.6667, 0.3333, 0.3609], ["Ga", 0.8333, 0.6667, 0.3609], ["Ga", 0.8333, 0.1667, 0.3609], ["N", 0.1667, 0.6667, 0.3479], ["N", 0.3333, 1.0, 0.3479], ["N", 0.1667, 0.1667, 0.3479], ["N", 0.3333, 0.5, 0.3479], ["N", 0.5, 0.8333, 0.3479], ["N", 0.5, 0.3333, 0.3479], ["N", 0.6667, 0.6667, 0.3479], ["N", 0.8333, 1.0, 0.3479], ["N", 0.6667, 0.1667, 0.3479], ["N", 0.8333, 0.5, 0.3479], ["N", 0.0, 0.8333, 0.3479], ["N", 1.0, 0.3333, 0.3479], ["H", 0.3333, 1.0, 0.327], ["H", 0.1667, 0.1667, 0.327], ["H", 0.3333, 0.5, 0.327], ["H", 0.5, 0.8333, 0.327], ["H", 0.6667, 0.6667, 0.327], ["H", 0.6667, 0.1667, 0.327], ["H", 0.8333, 0.5, 0.327], ["H", 0.0, 0.8333, 0.327], ["H", 1.0, 0.3333, 0.327], ["Ga", 0.0028, 0.5136, 0.0027], ["Ga", 0.1584, 0.8204, 0.0028], ["Ga", 0.0031, 0.0039, 0.9992], ["Ga", 0.1686, 0.3328, 0.9981], ["Ga", 0.3322, 0.658, 0.9975], ["Ga", 0.3357, 0.1597, 0.9997], ["Ga", 0.4983, 0.4923, 0.0015], ["Ga", 0.6706, 0.8308, 0.0067], ["Ga", 0.4841, 0.9855, 0.0003], ["Ga", 0.6609, 0.3295, 0.0001], ["Ga", 0.8531, 0.6625, 0.0005], ["Ga", 0.8347, 0.1677, 0.9998], ["N", 0.1765, 0.6663, 0.0151], ["N", 0.3237, 0.9913, 0.0149], ["N", 0.1703, 0.1672, 0.0123], ["N", 0.3339, 0.4958, 0.0131], ["N", 0.5, 0.8257, 0.0124], ["N", 0.4986, 0.3281, 0.0147], ["N", 0.6755, 0.663, 0.0103], ["N", 0.8348, 0.0015, 0.0135], ["N", 0.6597, 0.1581, 0.0104], ["N", 0.8262, 0.4889, 0.0149], ["N", 0.0001, 0.8394, 0.0137], ["N", 0.0017, 0.339, 0.0117], ["Ga", 0.1687, 0.6669, 0.0542], ["Ga", 0.332, 0.9999, 0.0539], ["Ga", 0.1682, 0.1674, 0.0523], ["Ga", 0.3322, 0.4992, 0.0527], ["Ga", 0.4976, 0.8319, 0.0533], ["Ga", 0.4995, 0.3319, 0.0537], ["Ga", 0.6676, 0.6641, 0.0534], ["Ga", 0.8356, 0.002, 0.0538], ["Ga", 0.6657, 0.1659, 0.0522], ["Ga", 0.8319, 0.498, 0.0541], ["Ga", 0.0004, 0.8352, 0.0536], ["Ga", 0.0015, 0.3346, 0.0525], ["N", 0.0, 0.5, 0.0661], ["N", 0.1667, 0.8333, 0.0661], ["N", 0.0, 0.0, 0.0661], ["N", 0.1667, 0.3333, 0.0661], ["N", 0.3333, 0.6667, 0.0661], ["N", 0.3333, 0.1667, 0.0661], ["N", 0.5, 0.5, 0.0661], ["N", 0.6667, 0.8333, 0.0661], ["N", 0.5, 0.0, 0.0661], ["N", 0.6667, 0.3333, 0.0661], ["N", 0.8333, 0.6667, 0.0661], ["N", 0.8333, 0.1667, 0.0661], ["Ga", 0.0, 0.5, 0.1061], ["Ga", 0.1667, 0.8333, 0.1061], ["Ga", 0.0, 0.0, 0.1061], ["Ga", 0.1667, 0.3333, 0.1061], ["Ga", 0.3333, 0.6667, 0.1061], ["Ga", 0.3333, 0.1667, 0.1061], ["Ga", 0.5, 0.5, 0.1061], ["Ga", 0.6667, 0.8333, 0.1061], ["Ga", 0.5, 0.0, 0.1061], ["Ga", 0.6667, 0.3333, 0.1061], ["Ga", 0.8333, 0.6667, 0.1061], ["Ga", 0.8333, 0.1667, 0.1061], ["N", 0.1667, 0.6667, 0.1192], ["N", 0.3333, 1.0, 0.1192], ["N", 0.1667, 0.1667, 0.1192], ["N", 0.3333, 0.5, 0.1192], ["N", 0.5, 0.8333, 0.1192], ["N", 0.5, 0.3333, 0.1192], ["N", 0.6667, 0.6667, 0.1192], ["N", 0.8333, 1.0, 0.1192], ["N", 0.6667, 0.1667, 0.1192], ["N", 0.8333, 0.5, 0.1192], ["N", 0.0, 0.8333, 0.1192], ["N", 1.0, 0.3333, 0.1192], ["Ga", 0.1667, 0.6667, 0.1592], ["Ga", 0.3333, 1.0, 0.1592], ["Ga", 0.1667, 0.1667, 0.1592], ["Ga", 0.3333, 0.5, 0.1592], ["Ga", 0.5, 0.8333, 0.1592], ["Ga", 0.5, 0.3333, 0.1592], ["Ga", 0.6667, 0.6667, 0.1592], ["Ga", 0.8333, 1.0, 0.1592], ["Ga", 0.6667, 0.1667, 0.1592], ["Ga", 0.8333, 0.5, 0.1592], ["Ga", 0.0, 0.8333, 0.1592], ["Ga", 1.0, 0.3333, 0.1592], ["N", 0.0, 0.5, 0.1722], ["N", 0.1667, 0.8333, 0.1722], ["N", 0.0, 0.0, 0.1722], ["N", 0.1667, 0.3333, 0.1722], ["N", 0.3333, 0.6667, 0.1722], ["N", 0.3333, 0.1667, 0.1722], ["N", 0.5, 0.5, 0.1722], ["N", 0.6667, 0.8333, 0.1722], ["N", 0.5, 0.0, 0.1722], ["N", 0.6667, 0.3333, 0.1722], ["N", 0.8333, 0.6667, 0.1722], ["N", 0.8333, 0.1667, 0.1722], ["Ga", 0.0, 0.5, 0.2122], ["Ga", 0.1667, 0.8333, 0.2122], ["Ga", 0.0, 0.0, 0.2122], ["Ga", 0.1667, 0.3333, 0.2122], ["Ga", 0.3333, 0.6667, 0.2122], ["Ga", 0.3333, 0.1667, 0.2122], ["Ga", 0.5, 0.5, 0.2122], ["Ga", 0.6667, 0.8333, 0.2122], ["Ga", 0.5, 0.0, 0.2122], ["Ga", 0.6667, 0.3333, 0.2122], ["Ga", 0.8333, 0.6667, 0.2122], ["Ga", 0.8333, 0.1667, 0.2122], ["N", 0.1667, 0.6667, 0.2253], ["N", 0.3333, 1.0, 0.2253], ["N", 0.1667, 0.1667, 0.2253], ["N", 0.3333, 0.5, 0.2253], ["N", 0.5, 0.8333, 0.2253], ["N", 0.5, 0.3333, 0.2253], ["N", 0.6667, 0.6667, 0.2253], ["N", 0.8333, 1.0, 0.2253], ["N", 0.6667, 0.1667, 0.2253], ["N", 0.8333, 0.5, 0.2253], ["N", 0.0, 0.8333, 0.2253], ["N", 1.0, 0.3333, 0.2253], ["H", 0.3333, 1.0, 0.2461], ["H", 0.1667, 0.1667, 0.2461], ["H", 0.3333, 0.5, 0.2461], ["H", 0.5, 0.8333, 0.2461], ["H", 0.6667, 0.6667, 0.2461], ["H", 0.6667, 0.1667, 0.2461], ["H", 0.8333, 0.5, 0.2461], ["H", 0.0, 0.8333, 0.2461], ["H", 1.0, 0.3333, 0.2461], ["N", 0.1542, 0.8268, 0.6143], ["Sr", 0.4318, 0.4802, 0.697], ["O", 0.0317, 0.5829, 0.8577], ["O", 0.1176, 0.8761, 0.8847], ["O", 0.4869, 0.5866, 0.8859], ["O", 0.4068, 0.5134, 0.833], ["Sr", 0.8798, 0.8923, 0.8708], ["O", 0.9798, 0.6372, 0.6554], ["O", 0.3826, 0.6745, 0.6151], ["O", 0.6684, 0.3861, 0.681], ["O", 0.9869, 0.985, 0.704], ["N", 0.6368, 0.2244, 0.8474], ["O", 0.7887, 0.0115, 0.7447], ["Si", 0.5047, 0.3315, 0.9514], ["Sr", 0.2316, 0.1465, 0.8987], ["Sr", 0.7257, 0.5188, 0.8088], ["O", 0.2268, 0.2189, 0.6912], ["O", 0.7065, 0.912, 0.6129], ["Si", 0.6796, 0.2495, 0.6734], ["O", 0.9916, 0.1289, 0.661], ["O", 0.4747, 0.4512, 0.9648], ["Sr", 0.5392, 0.8856, 0.8949], ["O", 0.1675, 0.3123, 0.8739], ["O", 0.8654, 0.1712, 0.9625], ["Sr", 0.8298, 0.8504, 0.643], ["Sr", 0.2522, 0.5775, 0.8605], ["Si", 0.4992, 0.1513, 0.62], ["Sr", 0.8999, 0.2564, 0.7775], ["Sr", 0.4821, 0.8719, 0.6487], ["O", 0.4714, 0.3339, 0.9196], ["O", 0.522, 0.9471, 0.7615], ["Si", 0.0364, 0.2945, 0.8924], ["Si", 0.1248, 0.4769, 0.7329], ["O", 0.8395, 0.4833, 0.8996], ["Si", 0.536, 0.6325, 0.8528], ["O", 0.0949, 0.3263, 0.6094], ["O", 0.2609, 0.7017, 0.8041], ["Sr", 0.8469, 0.1243, 0.7008], ["O", 0.0948, 0.5169, 0.7654], ["Si", 0.9961, 0.6754, 0.6226], ["N", 0.6989, 0.659, 0.8468], ["Sr", 0.3926, 0.1162, 0.6941], ["O", 0.9998, 0.6595, 0.9772], ["Si", 0.4529, 0.1299, 0.8489], ["O", 0.502, 0.762, 0.8511], ["O", 0.732, 0.0189, 0.7958], ["Sr", 0.9299, 0.9687, 0.7978], ["Si", 0.548, 0.3808, 0.7547], ["O", 0.1425, 0.2938, 0.9606], ["Sr", 0.4012, 0.5698, 0.7844], ["N", 0.5764, 0.665, 0.6574], ["Sr", 0.1509, 0.184, 0.7426], ["Sr", 0.4177, 0.783, 0.7201], ["O", 0.6173, 0.7727, 0.7677], ["Sr", 0.102, 0.7833, 0.6919], ["O", 0.2857, 0.7582, 0.8982], ["O", 0.2872, 0.5139, 0.734], ["O", 0.0814, 0.2152, 0.7885], ["O", 0.9881, 0.0158, 0.9619], ["Si", 0.9968, 0.1568, 0.9486], ["Sr", 0.234, 0.2688, 0.634], ["O", 0.3858, 0.0702, 0.8181], ["O", 0.6271, 0.3, 0.6091], ["Sr", 0.861, 0.1566, 0.6212], ["Si", 0.4168, 0.0377, 0.9454], ["O", 0.4969, 0.418, 0.7831], ["Si", 0.1713, 0.9813, 0.6252], ["O", 0.9449, 0.724, 0.7345], ["O", 0.5608, 0.0805, 0.9297], ["N", 0.3358, 0.1266, 0.6141], ["O", 0.4661, 0.4852, 0.6144], ["Sr", 0.2398, 0.2506, 0.8283], ["Si", 0.087, 0.079, 0.6788], ["N", 0.3948, 0.9818, 0.868], ["O", 0.2937, 0.6167, 0.962], ["Sr", 0.1305, 0.8293, 0.8359], ["O", 0.6466, 0.1585, 0.7009], ["Si", 0.751, 0.1817, 0.8583], ["O", 0.0478, 0.997, 0.8378], ["O", 0.6652, 0.3716, 0.9621], ["N", 0.5781, 0.7466, 0.6843], ["O", 0.3857, 0.9129, 0.9673], ["Sr", 0.1398, 0.6686, 0.9372], ["Si", 0.1434, 0.6677, 0.7813], ["Sr", 0.3821, 0.0516, 0.7702], ["O", 0.5183, 0.0241, 0.609], ["O", 0.0109, 0.3107, 0.7317], ["N", 0.1485, 0.9933, 0.6595], ["O", 0.2894, 0.9703, 0.9226], ["Si", 0.9614, 0.4753, 0.8827], ["O", 0.0528, 0.0159, 0.6108], ["Si", 0.0498, 0.7953, 0.76], ["O", 0.3023, 0.4904, 0.6556], ["Sr", 0.0732, 0.4717, 0.6516], ["Sr", 0.5139, 0.925, 0.8213], ["N", 0.0054, 0.6933, 0.7894], ["Sr", 0.7561, 0.7775, 0.7255], ["Sr", 0.8154, 0.4688, 0.7227], ["O", 0.0889, 0.5583, 0.7099], ["O", 0.4031, 0.2355, 0.8606], ["O", 0.5382, 0.1535, 0.6531], ["Sr", 0.7828, 0.2834, 0.9302], ["O", 0.1031, 0.9592, 0.7646], ["N", 0.074, 0.4556, 0.9062], ["Sr", 0.3308, 0.4824, 0.9285], ["O", 0.6759, 0.3509, 0.7631], ["O", 0.0022, 0.5378, 0.61], ["Si", 0.6623, 0.9381, 0.7669], ["O", 0.8229, 0.2729, 0.6599], ["Sr", 0.6171, 0.443, 0.8807], ["Si", 0.4337, 0.5864, 0.635], ["O", 0.2025, 0.7889, 0.7554], ["N", 0.3993, 0.1641, 0.9634], ["O", 0.6125, 0.5119, 0.7329], ["N", 0.9013, 0.2978, 0.8722], ["N", 0.8541, 0.683, 0.6127], ["O", 0.3442, 0.8853, 0.6892], ["N", 0.9908, 0.1563, 0.9141], ["Si", 0.2696, 0.8939, 0.8915], ["O", 0.7227, 0.0269, 0.8619], ["Sr", 0.6741, 0.4981, 0.6385], ["O", 0.4124, 0.2421, 0.7406]]}, "structure_after_r2scan": {"lattice_angstrom": [[9.567, 5.524, 0.0], [-9.567, 5.524, 0.0], [0.0, 0.0, 48.954]], "sites_fractional": [["Ga", 0.001, 0.5051, 0.5726], ["Ga", 0.1684, 0.8321, 0.5738], ["Ga", 0.01, 0.0005, 0.573], ["Ga", 0.1581, 0.3347, 0.5739], ["Ga", 0.3401, 0.6683, 0.5758], ["Ga", 0.3337, 0.1636, 0.5737], ["Ga", 0.4948, 0.5001, 0.574], ["Ga", 0.6733, 0.8429, 0.5772], ["Ga", 0.4995, 0.9966, 0.5715], ["Ga", 0.6651, 0.3338, 0.571], ["Ga", 0.8343, 0.6709, 0.5746], ["Ga", 0.8326, 0.1709, 0.5653], ["N", 0.1742, 0.6687, 0.5608], ["N", 0.3334, 0.9984, 0.5595], ["N", 0.1715, 0.1722, 0.5606], ["N", 0.3297, 0.4995, 0.5611], ["N", 0.5045, 0.8333, 0.561], ["N", 0.4969, 0.3349, 0.5605], ["N", 0.6641, 0.6697, 0.5623], ["N", 0.8419, 0.0036, 0.5602], ["N", 0.6621, 0.1661, 0.5582], ["N", 0.8313, 0.5007, 0.5599], ["N", 0.0024, 0.8335, 0.5593], ["N", 0.9993, 0.3408, 0.5581], ["Ga", 0.1689, 0.6678, 0.5207], ["Ga", 0.3325, 0.9994, 0.52], ["Ga", 0.1676, 0.1676, 0.5206], ["Ga", 0.3328, 0.5004, 0.5208], ["Ga", 0.5006, 0.8324, 0.5208], ["Ga", 0.4985, 0.3336, 0.5203], ["Ga", 0.6666, 0.6674, 0.5215], ["Ga", 0.8343, 0.9975, 0.5198], ["Ga", 0.6644, 0.1665, 0.5184], ["Ga", 0.8335, 0.5009, 0.5201], ["Ga", 0.0003, 0.833, 0.5201], ["Ga", 0.0021, 0.3364, 0.5187], ["N", 0.0, 0.5, 0.507], ["N", 0.1667, 0.8333, 0.507], ["N", 0.0, 0.0, 0.507], ["N", 0.1667, 0.3333, 0.507], ["N", 0.3333, 0.6667, 0.507], ["N", 0.3333, 0.1667, 0.507], ["N", 0.5, 0.5, 0.507], ["N", 0.6667, 0.8333, 0.507], ["N", 0.5, 0.0, 0.507], ["N", 0.6667, 0.3333, 0.507], ["N", 0.8333, 0.6667, 0.507], ["N", 0.8333, 0.1667, 0.507], ["Ga", 0.0, 0.5, 0.467], ["Ga", 0.1667, 0.8333, 0.467], ["Ga", 0.0, 0.0, 0.467], ["Ga", 0.1667, 0.3333, 0.467], ["Ga", 0.3333, 0.6667, 0.467], ["Ga", 0.3333, 0.1667, 0.467], ["Ga", 0.5, 0.5, 0.467], ["Ga", 0.6667, 0.8333, 0.467], ["Ga", 0.5, 0.0, 0.467], ["Ga", 0.6667, 0.3333, 0.467], ["Ga", 0.8333, 0.6667, 0.467], ["Ga", 0.8333, 0.1667, 0.467], ["N", 0.1667, 0.6667, 0.454], ["N", 0.3333, 1.0, 0.454], ["N", 0.1667, 0.1667, 0.454], ["N", 0.3333, 0.5, 0.454], ["N", 0.5, 0.8333, 0.454], ["N", 0.5, 0.3333, 0.454], ["N", 0.6667, 0.6667, 0.454], ["N", 0.8333, 1.0, 0.454], ["N", 0.6667, 0.1667, 0.454], ["N", 0.8333, 0.5, 0.454], ["N", 0.0, 0.8333, 0.454], ["N", 1.0, 0.3333, 0.454], ["Ga", 0.1667, 0.6667, 0.414], ["Ga", 0.3333, 1.0, 0.414], ["Ga", 0.1667, 0.1667, 0.414], ["Ga", 0.3333, 0.5, 0.414], ["Ga", 0.5, 0.8333, 0.414], ["Ga", 0.5, 0.3333, 0.414], ["Ga", 0.6667, 0.6667, 0.414], ["Ga", 0.8333, 1.0, 0.414], ["Ga", 0.6667, 0.1667, 0.414], ["Ga", 0.8333, 0.5, 0.414], ["Ga", 0.0, 0.8333, 0.414], ["Ga", 1.0, 0.3333, 0.414], ["N", 0.0, 0.5, 0.4009], ["N", 0.1667, 0.8333, 0.4009], ["N", 0.0, 0.0, 0.4009], ["N", 0.1667, 0.3333, 0.4009], ["N", 0.3333, 0.6667, 0.4009], ["N", 0.3333, 0.1667, 0.4009], ["N", 0.5, 0.5, 0.4009], ["N", 0.6667, 0.8333, 0.4009], ["N", 0.5, 0.0, 0.4009], ["N", 0.6667, 0.3333, 0.4009], ["N", 0.8333, 0.6667, 0.4009], ["N", 0.8333, 0.1667, 0.4009], ["Ga", 0.0, 0.5, 0.3609], ["Ga", 0.1667, 0.8333, 0.3609], ["Ga", 0.0, 0.0, 0.3609], ["Ga", 0.1667, 0.3333, 0.3609], ["Ga", 0.3333, 0.6667, 0.3609], ["Ga", 0.3333, 0.1667, 0.3609], ["Ga", 0.5, 0.5, 0.3609], ["Ga", 0.6667, 0.8333, 0.3609], ["Ga", 0.5, 0.0, 0.3609], ["Ga", 0.6667, 0.3333, 0.3609], ["Ga", 0.8333, 0.6667, 0.3609], ["Ga", 0.8333, 0.1667, 0.3609], ["N", 0.1667, 0.6667, 0.3479], ["N", 0.3333, 1.0, 0.3479], ["N", 0.1667, 0.1667, 0.3479], ["N", 0.3333, 0.5, 0.3479], ["N", 0.5, 0.8333, 0.3479], ["N", 0.5, 0.3333, 0.3479], ["N", 0.6667, 0.6667, 0.3479], ["N", 0.8333, 1.0, 0.3479], ["N", 0.6667, 0.1667, 0.3479], ["N", 0.8333, 0.5, 0.3479], ["N", 0.0, 0.8333, 0.3479], ["N", 1.0, 0.3333, 0.3479], ["H", 0.3333, 1.0, 0.327], ["H", 0.1667, 0.1667, 0.327], ["H", 0.3333, 0.5, 0.327], ["H", 0.5, 0.8333, 0.327], ["H", 0.6667, 0.6667, 0.327], ["H", 0.6667, 0.1667, 0.327], ["H", 0.8333, 0.5, 0.327], ["H", 0.0, 0.8333, 0.327], ["H", 1.0, 0.3333, 0.327], ["Ga", 0.9992, 0.514, 0.0017], ["Ga", 0.1589, 0.8255, 0.0048], ["Ga", 0.9981, 0.0043, 0.9989], ["Ga", 0.1674, 0.3348, 0.9987], ["Ga", 0.3297, 0.6634, 0.9988], ["Ga", 0.3344, 0.1615, 0.9981], ["Ga", 0.4981, 0.4975, 0.0023], ["Ga", 0.6676, 0.8306, 0.9954], ["Ga", 0.4935, 0.9892, 0.9999], ["Ga", 0.6597, 0.3341, 0.0005], ["Ga", 0.8459, 0.6595, 0.9996], ["Ga", 0.8335, 0.1676, 0.0001], ["N", 0.1688, 0.6672, 0.0154], ["N", 0.3284, 0.995, 0.0131], ["N", 0.1696, 0.1673, 0.0118], ["N", 0.3311, 0.4985, 0.0134], ["N", 0.4988, 0.8272, 0.0125], ["N", 0.4943, 0.3274, 0.0142], ["N", 0.6741, 0.663, 0.011], ["N", 0.8322, 0.0014, 0.0129], ["N", 0.6618, 0.1641, 0.0109], ["N", 0.8249, 0.4897, 0.0154], ["N", 0.9973, 0.8377, 0.0129], ["N", 0.0009, 0.3408, 0.0118], ["Ga", 0.168, 0.6663, 0.0544], ["Ga", 0.3336, 0.0007, 0.0532], ["Ga", 0.1677, 0.1671, 0.052], ["Ga", 0.3322, 0.4997, 0.0529], ["Ga", 0.5003, 0.8319, 0.0523], ["Ga", 0.4991, 0.3324, 0.0534], ["Ga", 0.6682, 0.6673, 0.0519], ["Ga", 0.8324, 0.9992, 0.0525], ["Ga", 0.6662, 0.1665, 0.0522], ["Ga", 0.8318, 0.4987, 0.0542], ["Ga", 0.9985, 0.8346, 0.0534], ["Ga", 0.0007, 0.3346, 0.0524], ["N", 0.0, 0.5, 0.0661], ["N", 0.1667, 0.8333, 0.0661], ["N", 0.0, 0.0, 0.0661], ["N", 0.1667, 0.3333, 0.0661], ["N", 0.3333, 0.6667, 0.0661], ["N", 0.3333, 0.1667, 0.0661], ["N", 0.5, 0.5, 0.0661], ["N", 0.6667, 0.8333, 0.0661], ["N", 0.5, 0.0, 0.0661], ["N", 0.6667, 0.3333, 0.0661], ["N", 0.8333, 0.6667, 0.0661], ["N", 0.8333, 0.1667, 0.0661], ["Ga", 0.0, 0.5, 0.1061], ["Ga", 0.1667, 0.8333, 0.1061], ["Ga", 0.0, 0.0, 0.1061], ["Ga", 0.1667, 0.3333, 0.1061], ["Ga", 0.3333, 0.6667, 0.1061], ["Ga", 0.3333, 0.1667, 0.1061], ["Ga", 0.5, 0.5, 0.1061], ["Ga", 0.6667, 0.8333, 0.1061], ["Ga", 0.5, 0.0, 0.1061], ["Ga", 0.6667, 0.3333, 0.1061], ["Ga", 0.8333, 0.6667, 0.1061], ["Ga", 0.8333, 0.1667, 0.1061], ["N", 0.1667, 0.6667, 0.1192], ["N", 0.3333, 1.0, 0.1192], ["N", 0.1667, 0.1667, 0.1192], ["N", 0.3333, 0.5, 0.1192], ["N", 0.5, 0.8333, 0.1192], ["N", 0.5, 0.3333, 0.1192], ["N", 0.6667, 0.6667, 0.1192], ["N", 0.8333, 1.0, 0.1192], ["N", 0.6667, 0.1667, 0.1192], ["N", 0.8333, 0.5, 0.1192], ["N", 0.0, 0.8333, 0.1192], ["N", 1.0, 0.3333, 0.1192], ["Ga", 0.1667, 0.6667, 0.1592], ["Ga", 0.3333, 1.0, 0.1592], ["Ga", 0.1667, 0.1667, 0.1592], ["Ga", 0.3333, 0.5, 0.1592], ["Ga", 0.5, 0.8333, 0.1592], ["Ga", 0.5, 0.3333, 0.1592], ["Ga", 0.6667, 0.6667, 0.1592], ["Ga", 0.8333, 1.0, 0.1592], ["Ga", 0.6667, 0.1667, 0.1592], ["Ga", 0.8333, 0.5, 0.1592], ["Ga", 0.0, 0.8333, 0.1592], ["Ga", 1.0, 0.3333, 0.1592], ["N", 0.0, 0.5, 0.1722], ["N", 0.1667, 0.8333, 0.1722], ["N", 0.0, 0.0, 0.1722], ["N", 0.1667, 0.3333, 0.1722], ["N", 0.3333, 0.6667, 0.1722], ["N", 0.3333, 0.1667, 0.1722], ["N", 0.5, 0.5, 0.1722], ["N", 0.6667, 0.8333, 0.1722], ["N", 0.5, 0.0, 0.1722], ["N", 0.6667, 0.3333, 0.1722], ["N", 0.8333, 0.6667, 0.1722], ["N", 0.8333, 0.1667, 0.1722], ["Ga", 0.0, 0.5, 0.2122], ["Ga", 0.1667, 0.8333, 0.2122], ["Ga", 0.0, 0.0, 0.2122], ["Ga", 0.1667, 0.3333, 0.2122], ["Ga", 0.3333, 0.6667, 0.2122], ["Ga", 0.3333, 0.1667, 0.2122], ["Ga", 0.5, 0.5, 0.2122], ["Ga", 0.6667, 0.8333, 0.2122], ["Ga", 0.5, 0.0, 0.2122], ["Ga", 0.6667, 0.3333, 0.2122], ["Ga", 0.8333, 0.6667, 0.2122], ["Ga", 0.8333, 0.1667, 0.2122], ["N", 0.1667, 0.6667, 0.2253], ["N", 0.3333, 1.0, 0.2253], ["N", 0.1667, 0.1667, 0.2253], ["N", 0.3333, 0.5, 0.2253], ["N", 0.5, 0.8333, 0.2253], ["N", 0.5, 0.3333, 0.2253], ["N", 0.6667, 0.6667, 0.2253], ["N", 0.8333, 1.0, 0.2253], ["N", 0.6667, 0.1667, 0.2253], ["N", 0.8333, 0.5, 0.2253], ["N", 0.0, 0.8333, 0.2253], ["N", 1.0, 0.3333, 0.2253], ["H", 0.3333, 1.0, 0.2461], ["H", 0.1667, 0.1667, 0.2461], ["H", 0.3333, 0.5, 0.2461], ["H", 0.5, 0.8333, 0.2461], ["H", 0.6667, 0.6667, 0.2461], ["H", 0.6667, 0.1667, 0.2461], ["H", 0.8333, 0.5, 0.2461], ["H", 0.0, 0.8333, 0.2461], ["H", 1.0, 0.3333, 0.2461], ["N", 0.1529, 0.8253, 0.6129], ["Sr", 0.4289, 0.4802, 0.6978], ["O", 0.0374, 0.5632, 0.8536], ["O", 0.1205, 0.8084, 0.8889], ["O", 0.5367, 0.655, 0.8826], ["O", 0.4247, 0.4689, 0.8418], ["Sr", 0.888, 0.7857, 0.8776], ["O", 0.9879, 0.6424, 0.655], ["O", 0.3874, 0.6766, 0.6138], ["O", 0.695, 0.3934, 0.6788], ["O", 0.0076, 0.9818, 0.7059], ["N", 0.6152, 0.2154, 0.8483], ["O", 0.7741, 0.9993, 0.7432], ["Si", 0.4965, 0.3438, 0.9511], ["Sr", 0.2237, 0.1419, 0.9088], ["Sr", 0.725, 0.4776, 0.8098], ["O", 0.2454, 0.2172, 0.6905], ["O", 0.7115, 0.8994, 0.6128], ["Si", 0.6883, 0.2479, 0.6723], ["O", 0.005, 0.1247, 0.6631], ["O", 0.4614, 0.4558, 0.9658], ["Sr", 0.5754, 0.8885, 0.9022], ["O", 0.1536, 0.3137, 0.8733], ["O", 0.8625, 0.18, 0.9623], ["Sr", 0.8312, 0.8375, 0.6453], ["Sr", 0.2707, 0.5723, 0.8623], ["Si", 0.4985, 0.1472, 0.6205], ["Sr", 0.9013, 0.2274, 0.778], ["Sr", 0.4909, 0.8663, 0.6515], ["O", 0.4628, 0.3592, 0.9196], ["O", 0.5204, 0.9479, 0.7649], ["Si", 0.0263, 0.2951, 0.8931], ["Si", 0.1146, 0.455, 0.7311], ["O", 0.8407, 0.5069, 0.894], ["Si", 0.5585, 0.6297, 0.8493], ["O", 0.1039, 0.3217, 0.6095], ["O", 0.2468, 0.6658, 0.8009], ["Sr", 0.8476, 0.1124, 0.7008], ["O", 0.0673, 0.4896, 0.7621], ["Si", 0.9987, 0.6733, 0.6223], ["N", 0.7151, 0.6448, 0.842], ["Sr", 0.4032, 0.1087, 0.6972], ["O", 0.9785, 0.6397, 0.9745], ["Si", 0.4323, 0.103, 0.8517], ["O", 0.5025, 0.7197, 0.832], ["O", 0.7339, 0.991, 0.7954], ["Sr", 0.911, 0.924, 0.806], ["Si", 0.5433, 0.3645, 0.7551], ["O", 0.1417, 0.3043, 0.9607], ["Sr", 0.4156, 0.5672, 0.792], ["N", 0.5787, 0.659, 0.6553], ["Sr", 0.1482, 0.162, 0.7462], ["Sr", 0.4075, 0.7734, 0.7271], ["O", 0.5923, 0.756, 0.762], ["Sr", 0.104, 0.7753, 0.6934], ["O", 0.3244, 0.7512, 0.903], ["O", 0.2814, 0.513, 0.7323], ["O", 0.0711, 0.1782, 0.7919], ["O", 0.9964, 0.0278, 0.9612], ["Si", 0.9945, 0.1662, 0.9493], ["Sr", 0.2423, 0.2694, 0.6363], ["O", 0.3656, 0.0602, 0.8205], ["O", 0.6232, 0.2951, 0.6084], ["Sr", 0.8802, 0.1364, 0.6235], ["Si", 0.4388, 0.062, 0.9426], ["O", 0.501, 0.4119, 0.783], ["Si", 0.1729, 0.9788, 0.6252], ["O", 0.9369, 0.708, 0.7339], ["O", 0.5758, 0.1312, 0.9231], ["N", 0.3361, 0.1247, 0.6135], ["O", 0.4624, 0.4815, 0.6133], ["Sr", 0.2169, 0.2132, 0.8346], ["Si", 0.1018, 0.0748, 0.6803], ["N", 0.3887, 0.9446, 0.8656], ["O", 0.274, 0.6278, 0.9637], ["Sr", 0.1413, 0.807, 0.8362], ["O", 0.6545, 0.1608, 0.7003], ["Si", 0.7279, 0.1754, 0.8621], ["O", 0.0396, 0.9521, 0.8444], ["O", 0.6547, 0.3804, 0.9622], ["N", 0.6102, 0.7454, 0.6813], ["O", 0.4482, 0.9539, 0.9635], ["Sr", 0.1273, 0.6759, 0.9358], ["Si", 0.1262, 0.6377, 0.7798], ["Sr", 0.3653, 0.034, 0.7736], ["O", 0.5141, 0.0172, 0.6096], ["O", 0.0187, 0.2857, 0.7313], ["N", 0.1538, 0.9859, 0.6594], ["O", 0.3064, 0.9684, 0.9211], ["Si", 0.9584, 0.4767, 0.8806], ["O", 0.0531, 0.0141, 0.611], ["Si", 0.0376, 0.7729, 0.7603], ["O", 0.3025, 0.4957, 0.6549], ["Sr", 0.067, 0.4665, 0.6533], ["Sr", 0.5278, 0.9298, 0.823], ["N", 0.9929, 0.6673, 0.7886], ["Sr", 0.7528, 0.7661, 0.7251], ["Sr", 0.8115, 0.4517, 0.7241], ["O", 0.0666, 0.5222, 0.7069], ["O", 0.3693, 0.1862, 0.868], ["O", 0.5383, 0.1553, 0.6534], ["Sr", 0.7987, 0.3219, 0.9326], ["O", 0.091, 0.9351, 0.7663], ["N", 0.0661, 0.4606, 0.9054], ["Sr", 0.324, 0.5048, 0.9318], ["O", 0.6707, 0.3339, 0.7633], ["O", 0.0074, 0.537, 0.6098], ["Si", 0.6546, 0.9235, 0.7667], ["O", 0.822, 0.2546, 0.6577], ["Sr", 0.5858, 0.412, 0.8781], ["Si", 0.434, 0.586, 0.634], ["O", 0.1892, 0.7645, 0.754], ["N", 0.3883, 0.1696, 0.9596], ["O", 0.603, 0.4862, 0.7311], ["N", 0.8818, 0.2918, 0.8744], ["N", 0.8534, 0.675, 0.6122], ["O", 0.3506, 0.8736, 0.6912], ["N", 0.9901, 0.1643, 0.9151], ["Si", 0.2872, 0.8707, 0.8928], ["O", 0.697, 0.0193, 0.8622], ["Sr", 0.6701, 0.4924, 0.6381], ["O", 0.4054, 0.221, 0.7427]]}, "definitions": "The barrier for holes is the channel's valence edge less the insulator's, and that for electrons is the insulator's conduction edge less the channel's. By our own rule, the glass's valence edge passes over one filled level for every 20 anions, which in oxides usually puts it 0.2 to 0.7 eV under the highest, and with nitrogen can put it further. Its conduction edge passes over up to as many empty levels that are spread over fewer than ten atoms.", "run_times": ["r²SCAN and HSE06 on the channel's crystal (4 atoms): 11 s on 16 vCPUs (Intel Xeon).", "melt, quench and vibrations of the glass with PET-MAD, 6 runs (109 atoms): 2,587 to 2,991 s each on 4 vCPUs (AMD EPYC).", "r²SCAN relaxation of the glass in the DFT code, 6 runs (109 atoms): 108 to 742 s each on 16 vCPUs (AMD EPYC, Intel Xeon).", "levels of the glass in the DFT code, once with HSE06 and twice with dielectric-dependent PBE0, 6 runs (109 atoms): 178 to 311 s each on 16 vCPUs (AMD EPYC).", "melt and quench of the insulator on the channel with PET-MAD, 10 runs (290 atoms): 871 to 2,170 s each on 16 vCPUs (AMD EPYC, Intel Xeon).", "r²SCAN relaxation of the stack in the DFT code, 10 runs (380 atoms): 400 to 1,351 s each on 16 vCPUs (AMD EPYC, Intel Xeon)."]}